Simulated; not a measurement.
{"formula": "In7AlAs8", "space_group": "F-43m", "property": "shifts of the vibrations at Γ with pressure", "method": {"name": "harmonic modes at Γ, from force constants by displacements in r²SCAN+rVV10, in cells with 2% less and more volume, with the shape and atoms relaxed", "program": "The DFT code, with our own scripts for the modes and their slopes", "known_error": "In our tests on 14 insulators without moments, half of 62 measured slopes, all under 10 cm⁻¹ per GPa, were met within 0.4, and nine in ten within 1.1."}, "notes": ["A Grüneisen parameter is −d ln ν/d ln V, and a slope is that times the frequency over the bulk modulus, both at zero pressure and 0 K.", "Under 50 cm⁻¹ neither a Grüneisen parameter nor a slope counts as a value, since a small error in the forces can change them much.", "In our tests, two codes' Grüneisen parameters differed by up to 0.15 for lines above 170 cm⁻¹, and mostly by up to 0.4 for those from 90 to 150, and none under 90 was compared. For a line near 90 cm⁻¹ that pressure softens fast, they were −5.9 and −4.4.", "Polar modes are taken at their transverse frequencies."], "caution": "The crystal's structure or ground state is in some doubt; see the notes after the results.", "values": {"highest_mode_slope_cm-1_per_GPa": 8.0, "highest_mode_gruneisen_parameter": 1.54, "least_gruneisen_parameter_of_modes_from_50_cm-1": -2.3, "modes": [{"frequency_cm-1": 42, "symmetry": "T1", "allowed_in": "neither Raman nor infrared", "gruneisen_parameter": null, "slope_cm-1_per_GPa": null, "kinetic_energy_and_motion": "In 64%, As 36%"}, {"frequency_cm-1": 43, "symmetry": "T2", "allowed_in": "Raman and infrared", "gruneisen_parameter": null, "slope_cm-1_per_GPa": null, "kinetic_energy_and_motion": "In 63%, As 36%"}, {"frequency_cm-1": 44, "symmetry": "E", "allowed_in": "Raman", "gruneisen_parameter": null, "slope_cm-1_per_GPa": null, "kinetic_energy_and_motion": "In 65%, As 35%"}, {"frequency_cm-1": 52, "symmetry": "T1", "allowed_in": "neither Raman nor infrared", "gruneisen_parameter": -2.3, "slope_cm-1_per_GPa": -1.9, "kinetic_energy_and_motion": "In 69%, As 31%"}, {"frequency_cm-1": 67, "symmetry": "T2", "allowed_in": "Raman and infrared", "gruneisen_parameter": -1.5, "slope_cm-1_per_GPa": -1.6, "kinetic_energy_and_motion": "In 47%, As 43%"}, {"frequency_cm-1": 153, "symmetry": "A1", "allowed_in": "Raman", "gruneisen_parameter": 0.6, "slope_cm-1_per_GPa": 1.6, "kinetic_energy_and_motion": "In 88%"}, {"frequency_cm-1": 163, "symmetry": "T2", "allowed_in": "Raman and infrared", "gruneisen_parameter": 0.7, "slope_cm-1_per_GPa": 1.9, "kinetic_energy_and_motion": "In 81%, As 18%"}, {"frequency_cm-1": 185, "symmetry": "T2", "allowed_in": "Raman and infrared", "gruneisen_parameter": 1.14, "slope_cm-1_per_GPa": 3.4, "kinetic_energy_and_motion": "In 65%, As 32%"}, {"frequency_cm-1": 199, "symmetry": "E", "allowed_in": "Raman", "gruneisen_parameter": 1.24, "slope_cm-1_per_GPa": 4.0, "kinetic_energy_and_motion": "As 96%; stretches In–As"}, {"frequency_cm-1": 201, "symmetry": "A1", "allowed_in": "Raman", "gruneisen_parameter": 1.36, "slope_cm-1_per_GPa": 4.4, "kinetic_energy_and_motion": "As 99%"}, {"frequency_cm-1": 207, "symmetry": "T2", "allowed_in": "Raman and infrared", "gruneisen_parameter": 1.5, "slope_cm-1_per_GPa": 5.0, "kinetic_energy_and_motion": "As 75%, In 25%; stretches In–As"}, {"frequency_cm-1": 212, "symmetry": "T1", "allowed_in": "neither Raman nor infrared", "gruneisen_parameter": 1.57, "slope_cm-1_per_GPa": 5.4, "kinetic_energy_and_motion": "As 66%, In 34%; stretches In–As"}, {"frequency_cm-1": 212, "symmetry": "A1", "allowed_in": "Raman", "gruneisen_parameter": 1.45, "slope_cm-1_per_GPa": 5.0, "kinetic_energy_and_motion": "As 89%; stretches In–As"}, {"frequency_cm-1": 217, "symmetry": "E", "allowed_in": "Raman", "gruneisen_parameter": 1.4, "slope_cm-1_per_GPa": 4.9, "kinetic_energy_and_motion": "As 69%, In 31%; stretches In–As"}, {"frequency_cm-1": 219, "symmetry": "T2", "allowed_in": "Raman and infrared", "gruneisen_parameter": 1.4, "slope_cm-1_per_GPa": 4.9, "kinetic_energy_and_motion": "As 70%, In 30%; stretches In–As"}, {"frequency_cm-1": 222, "symmetry": "T2", "allowed_in": "Raman and infrared", "gruneisen_parameter": 1.45, "slope_cm-1_per_GPa": 5.2, "kinetic_energy_and_motion": "As 66%, In 34%; stretches In–As"}, {"frequency_cm-1": 223, "symmetry": "T1", "allowed_in": "neither Raman nor infrared", "gruneisen_parameter": 1.48, "slope_cm-1_per_GPa": 5.3, "kinetic_energy_and_motion": "As 67%, In 33%; stretches In–As"}, {"frequency_cm-1": 321, "symmetry": "T2", "allowed_in": "Raman and infrared", "gruneisen_parameter": 1.54, "slope_cm-1_per_GPa": 8.0, "kinetic_energy_and_motion": "Al 82%, As 17%; stretches Al–As"}], "bulk_modulus_GPa": 62}, "structure": {"cell": {"a": 12.055}, "sites": [["In", "4a", 0, 0, 0], ["In", "24g", 0.0007, 0.25, 0.25], ["Al", "4b", 0.5, 0.5, 0.5], ["As", "16e", 0.3804, 0.3804, 0.3804], ["As", "16e", 0.875, 0.875, 0.875]], "relaxed_in": "r²SCAN+rVV10", "starting_structure": "an ordered model of a disordered alloy, made by putting other elements into a structure from the Materials Project or the Crystallography Open Database and relaxing it with the learned potential PET-OMat"}, "ground_state": {"method": "r²SCAN+rVV10", "program": "dft", "energy_above_hull_meV_per_atom": 8, "magnetic_order": "none"}, "notes_on_the_results": {"notes": ["A separate calculation of its harmonic spectrum, by frozen waves, found no imaginary mode at its own wavevectors.", "The remaining notes are on the crystal's structure and ground state.", "In r²SCAN+rVV10, a gap as narrow as this crystal's is often half the real one, or less."]}, "run_times": {"this_property": ["r²SCAN+rVV10 relaxation in a fixed cell, 3 runs (16 atoms, 5×5×5 k-mesh, 3 steps): 16 to 19 s each on 16 vCPUs (AMD EPYC), summing to 51 s.", "r²SCAN+rVV10 finite-difference Γ-point phonons with their ground state, 4 runs (16 atoms): from 2.9 min (5×5×5 k-mesh) to 6.9 min (7×7×7 k-mesh) on 16 vCPUs (AMD EPYC), summing to 23 min.", "Together these used 6.4 vCPU-hours."]}}